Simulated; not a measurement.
{"formula": "KHC5O4S2", "space_group": "P2_1/c", "property": "band gap", "method": {"name": "HSE06, without phonons or spin–orbit coupling, but for the values that name the coupling", "program": "dft", "known_error": "In our tests on 150 semiconductors to which it gave 1 to 4 eV, HSE06 missed the measured gap by 0.3 eV on average, and was up to about 1 eV too narrow in ionic ones."}, "notes": ["Coordinates of k are in the reciprocal axes of the conventional cell."], "structure": {"cell": {"a": 8.82, "b": 3.884, "c": 23.559, "beta": 109.11}, "sites": [["K", "4e", 0.0815, 0.0369, 0.1837], ["H", "4e", 0.4664, 0.7475, 0.7952], ["C", "4e", 0.2657, 0.5458, 0.8183], ["C", "4e", 0.3433, 0.0276, 0.6468], ["C", "4e", 0.3905, 0.1014, 0.372], ["C", "4e", 0.4474, 0.609, 0.1137], ["C", "4e", 0.4941, 0.0804, 0.9739], ["O", "4e", 0.1235, 0.0342, 0.3113], ["O", "4e", 0.1996, 0.5477, 0.1285], ["O", "4e", 0.3074, 0.7412, 0.7827], ["O", "4e", 0.4042, 0.2259, 0.6931], ["S", "4e", 0.3091, 0.2027, 0.9218], ["S", "4e", 0.3378, 0.6848, 0.5472]], "relaxed_in": "r²SCAN+rVV10", "starting_structure": "a calculated one from the Materials Cloud three-dimensional crystals database, as copied in the data set Massive Atomic Diversity"}, "values": {"band_gap_eV": 1.65, "gap_type": "direct", "valence_top_at": "Γ", "conduction_bottom_at": "Γ", "least_direct_gap_eV": 1.65, "band_gap_with_spin_orbit_eV": 1.65}, "ground_state": {"method": "r²SCAN+rVV10", "program": "dft", "energy_above_hull_meV_per_atom": 195, "band_gap_eV": 0.99, "magnetic_order": "none"}, "notes_on_the_results": {"notes": ["The valence bands are as high at the zone-boundary point k = (0.5, 0, 0), to within 0.01 eV.", "Spin–orbit coupling doesn't change the gap in r²SCAN on this structure, and so is taken not to change HSE06's."]}, "run_times": {"this_property": ["HSE06 single point with band energies (52 atoms, 21 k-points, bands at 7 k-points): 53 s on 32 vCPUs (Intel Xeon).", "r²SCAN single point, 2 runs (52 atoms): 17 s (18 k-points) and 61 s (64 k-points) on 16 vCPUs (Intel Xeon).", "r²SCAN single point with band energies, 2 runs (52 atoms, 36 k-points): 37 s (bands at 23 k-points) and 1.7 min (bands at 62 k-points) on 16 vCPUs (Intel Xeon).", "r²SCAN+SOC single point with band energies (52 atoms, 20 k-points, with a search for the band edges over many further k-points): 57 s on 16 vCPUs (Intel Xeon).", "Together these used 1.7 vCPU-hours.", "Of these, the runs added for a study of the band edges with spin–orbit coupling (methods run: r²SCAN, r²SCAN+SOC) used 73 vCPU-minutes.", "A calculation may also rest on runs that weren't added for it."]}}